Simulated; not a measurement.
{"formula": "YMg4Ag2", "space_group": "Cmmm", "property": "Bader charges", "method": {"name": "r²SCAN, with Bader's analysis of the density", "program": "our DFT code", "known_error": "In our tests on over 100 crystals, our DFT code's and VASP's mean charges of an element differed by 0.01 e in the median, and by about 0.3 e at most, in perchlorates, where our DFT code's match a calculation with all the electrons."}, "notes": ["Sites are numbered by element in the order of the structure's list, and are given only where an element's atoms differ by 0.05 e or more.", "A Bader charge is not an oxidation state: in a salt it's usually smaller, and in an alloy it also counts how the atoms share the space.", "Our own script averages the atoms' charges, and gives any maximum of the density on a bond between two like atoms of a non-metal or metalloid to those atoms.", "Electrons between the atoms, as in an electride, count as an atom's unless the density has a maximum there."], "values": {"mean_charges_e": {"Y": 1.71, "Mg": 0.85, "Ag": -2.55}, "charges_of_unlike_sites_e": {"Mg1": 0.68, "Mg2": 1.02}, "mean_basin_volumes_Å3": {"Y": 18.9, "Mg": 13.6, "Ag": 41.3}}, "structure": {"cell": {"a": 4.281, "b": 17.161, "c": 4.239}, "sites": [["Y", "2a", 0, 0, 0], ["Mg", "4i", 0, 0.3203, 0], ["Mg", "4j", 0, 0.179, 0.5], ["Ag", "4j", 0, 0.4224, 0.5]], "relaxed_in": "r²SCAN", "starting_structure": "a calculated one from the Alexandria database"}, "ground_state": {"method": "r²SCAN", "program": "our DFT code", "energy_above_hull_meV_per_atom": 55, "magnetic_order": "none"}, "run_times": {"this_property": ["Our DFT code, r²SCAN single point with Bader charges (7 atoms, 512 k-points): 40 s on 4 vCPUs (Intel Xeon)."]}}